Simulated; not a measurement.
{"material": "Hf0.5Zr0.5O2 with Gd on 12.5% of the cation sites, Ge on 6.25% of the cation sites and compensating vacancies on 3.12% of the O sites, stress-free", "series": ["Hf0.5Zr0.5O2 with 4 X on cation sites, 2 Ge on cation sites and 2 anion vacancies, in a cell of 32 formula units, stress-free: the element X changes", "Hf0.5Zr0.5O2 with 4 Gd on cation sites, 2 X on cation sites and 2 anion vacancies, in a cell of 32 formula units, stress-free: the element X changes", "Hf0.5Zr0.5O2 with 2n Gd on cation sites, n Ge on cation sites and n anion vacancies, in a cell of 32 formula units, stress-free: the number n changes", "Fluorite oxides with 4 Gd on cation sites, 2 Ge on cation sites and 2 anion vacancies, in a cell of 32 formula units, stress-free: the host changes"], "method": "Plane-wave PAW DFT in our DFT code, with static nuclei, in a neutral periodic cell of 32 formula units, Hf13Zr13Gd4Ge2O62. Structures were searched with the learned potential PET-MAD, which also proposed the steps, and relaxed on r²SCAN+rVV10's forces at the k-point (¼, ¼, ¼). Values in r²SCAN, PBEsol and LDA are each relaxed again in that functional, on its own lattice, and HSE06's are single points on the r²SCAN+rVV10 structures. Energies, gaps and charges are taken on four k-points that include Γ, after a search for lower electronic states, which also tries spin in the main method, and in the others if the gap is narrow. A gap is between the last filled and the first empty level there, a defect's included. The smooth cutoff is centred at 570 eV, or 510 eV in HSE06. The cell's edges are free and its angles held, but for the monoclinic phase's own. The polar phase's long axis is a, its polar and spacer layers alternate along b, and its polar axis is c. Space groups are those of the pure oxides. Each phase was tested for a plateau by relaxing its atoms further, towards 0.001 eV/Å, and then its cell if they moved, and any fall of over 0.5 meV per formula unit was kept. The cations are in one fixed quasi-random arrangement. The 4f shell of Gd is held in the core. Coordinations are Hoppe's effective ones, with their weighted bond lengths. PET-MAD tried each compensating vacancy or guest anion on each site in turn, separately in each stress-free phase. With several such vacancies that reaches only a few of their arrangements, so a phase's lowest one may lie several to tens of meV per formula unit under the one that is given. The search for the tetragonal phase leans against forms in which Hf and Zr lose their eighth bond, and of two searches for a sevenfold phase, one that keeps it whole is preferred to one that half collapses. Two cells' levels are lined up by the mean electrostatic potential at their O atoms. There is no vibrational, surface or interface energy.", "known_errors": ["The checks against measurements give mean differences, for r²SCAN+rVV10 unless another method is named. Our marks were set beforehand. A value's is in brackets, and changes between compositions or stresses have to be within 50% of their size, with 80% going the right way.", "The polar phase's lattice constants, against measured ones of HfO2 with Ce, Y or Zr and of ZrO2: 0.6% off on 16 values (mark 1%). This met our marks.", "The HSE06 gap, against a film of Hf0.5Zr0.5O2: 6% too high on 1 value (mark 10%). This met our marks.", "The tetragonal phase's energy over the monoclinic's at 0 K, against the heats of that change in hot HfO2 and ZrO2: 28% too high on 2 values (mark 30%); the change is 98% off. This missed our marks.", "Whether the dopants with which one lab found a high remanent polarisation (Y, La, Sr, Ba, Nd, Sm and Er) favour polar over monoclinic HfO2, at 6.25%, more than those with a low one (Al, Ga, In, Mg, Co and Ni): 42 of 42 pairs go the right way. This met our marks. The order within either group wasn't tested.", "Which way HfO2's phases move with more Y, Sr, Ba, Mg or Ce, against experiment: 5 of 6 go the right way. This met our marks. The wrong one is Mg's.", "Other dopants weren't checked, nor the effects of vacancies or strain.", "VASP's r²SCAN+rVV10 differs by 6% on 23 energies (of 36 meV per formula unit on average).", "In undoped crystals, on 33 energies (of 47 meV per formula unit on average), the differences from the RPA are 6% for r²SCAN+rVV10, 33% for r²SCAN, 13% for PBEsol, 35% for LDA and 50% for HSE06.", "A doped cell's stress-free phases are searched twice, the second time harder. So a lower form may remain.", "Another quasi-random arrangement of the dopants changed 84 energies between phases by 24% on average, and 28 meV per formula unit at most."], "energy_over_the_polar_phase_meV_per_formula_unit": {"monoclinic (P2₁/c)": {"r²SCAN+rVV10": -5.1, "r²SCAN": -19.7, "PBEsol": -24.7, "LDA": -14.3, "HSE06": -31.3, "methods_agree_on_the_sign": "yes"}, "antipolar orthorhombic (Pbca)": {"r²SCAN+rVV10": 3.1, "r²SCAN": 7.9, "PBEsol": 6.0, "LDA": 5.1, "HSE06": 13.6, "methods_agree_on_the_sign": "yes"}, "tetragonal (P4₂/nmc)": {"r²SCAN+rVV10": -40.9, "r²SCAN": -34.4, "PBEsol": -38.3, "LDA": -54.2, "HSE06": -36.6, "methods_agree_on_the_sign": "yes"}}, "lowest_of_these": {"r²SCAN+rVV10": "tetragonal", "r²SCAN": "tetragonal", "PBEsol": "tetragonal", "LDA": "tetragonal", "HSE06": "tetragonal"}, "r²SCAN+rVV10_over_the_polar_phase_in_two_other_quasi_random_arrangements_searched_once_meV_per_formula_unit": [{"monoclinic": -27.1, "antipolar": 5.9, "tetragonal": -64.4}, "no polar phase was found"], "changes": {"from": "Hf0.5Zr0.5O2, stress-free", "the monoclinic (P2₁/c) phase's energy over the polar phase's, in meV per formula unit": {"r²SCAN+rVV10": 33.8, "r²SCAN": 36.0, "PBEsol": 31.7, "LDA": 29.9, "HSE06": 34.3, "methods_agree_on_the_sign": "yes"}, "the antipolar orthorhombic (Pbca) phase's energy over the polar phase's, in meV per formula unit": {"r²SCAN+rVV10": 19.9, "r²SCAN": 20.9, "PBEsol": 20.0, "LDA": 21.0, "HSE06": 24.1, "methods_agree_on_the_sign": "yes"}, "the tetragonal (P4₂/nmc) phase's energy over the polar phase's, in meV per formula unit": {"r²SCAN+rVV10": -94.8, "r²SCAN": -90.8, "PBEsol": -88.8, "LDA": -93.4, "HSE06": -90.8, "methods_agree_on_the_sign": "yes"}, "the polar phase's gap, in eV": {"r²SCAN+rVV10": -0.47, "r²SCAN": -0.45, "PBEsol": -0.6, "LDA": -0.6, "HSE06": -0.49, "methods_agree_on_the_sign": "yes"}, "the polar phase's last filled and first empty levels, in eV": {"HSE06": [0.04, -0.45]}}, "phases": {"polar orthorhombic (Pca2₁)": {"search": "PET-MAD relaxed 315 starts, of which 135 kept this phase, and r²SCAN+rVV10 refined 18.", "r²SCAN+rVV10": {"a_b_c_A": [5.245, 5.103, 5.119], "volume_per_cation_site_A3": 34.25, "by_element": {"Gd": {"coordination": 6.8, "bond_A": 2.322, "bader_charge_e": 2.21}, "Hf": {"coordination": 6.5, "bond_A": 2.125, "bader_charge_e": 2.72}, "Zr": {"coordination": 6.3, "bond_A": 2.131, "bader_charge_e": 2.68}, "Ge": {"coordination": 4.4, "bond_A": 1.824, "bader_charge_e": 2.48}, "O": {"coordination": 3.1, "bond_A": 2.104, "bader_charge_e": -1.36}}, "mean_anion_shifts_from_fluorite_A": {"tetragonal_along_a": 0.313, "polar_along_c": 0.228, "antipolar_along_c": 0.24}, "rms_shift_from_the_pure_phase_A": 0.26}, "r²SCAN": {"a_b_c_A": [5.263, 5.115, 5.134]}, "PBEsol": {"a_b_c_A": [5.237, 5.097, 5.112]}, "LDA": {"a_b_c_A": [5.185, 5.058, 5.07]}, "gap_eV": {"r²SCAN+rVV10": 4.11, "r²SCAN": 4.13, "PBEsol": 3.43, "LDA": 3.45, "HSE06": 5.23}, "lowest_sites_found": [{"what": "anion vacancy", "bonded_sites": ["Ge", "Ge", "Zr"], "nearest_dopant_A": 2.0, "nearest_vacancy_A": 5.2}, {"what": "anion vacancy", "bonded_sites": ["Gd", "Hf", "Zr", "Zr"], "nearest_dopant_A": 2.2, "nearest_vacancy_A": 5.2}]}, "monoclinic (P2₁/c)": {"search": "PET-MAD relaxed 187 starts, of which 175 kept this phase, and r²SCAN+rVV10 refined 8.", "r²SCAN+rVV10": {"a_b_c_A": [5.333, 5.182, 5.177], "angles_deg": [90.0, 90.0, 99.1], "volume_per_cation_site_A3": 35.32, "by_element": {"Gd": {"coordination": 6.3, "bond_A": 2.286, "bader_charge_e": 2.21}, "Hf": {"coordination": 6.4, "bond_A": 2.116, "bader_charge_e": 2.71}, "Zr": {"coordination": 6.5, "bond_A": 2.137, "bader_charge_e": 2.68}, "Ge": {"coordination": 5.3, "bond_A": 1.892, "bader_charge_e": 2.49}, "O": {"coordination": 3.2, "bond_A": 2.113, "bader_charge_e": -1.35}}}, "r²SCAN": {"a_b_c_A": [5.351, 5.198, 5.189], "angles_deg": [90.0, 90.0, 99.3]}, "PBEsol": {"a_b_c_A": [5.293, 5.172, 5.201], "angles_deg": [90.0, 90.0, 99.4]}, "LDA": {"a_b_c_A": [5.225, 5.122, 5.168], "angles_deg": [90.0, 90.0, 99.1]}, "gap_eV": {"r²SCAN+rVV10": 4.09, "r²SCAN": 4.1, "PBEsol": 3.45, "LDA": 3.51, "HSE06": 5.18}, "last_filled_and_first_empty_levels'_shifts_from_the_polar_phase_eV": {"HSE06": [0.14, 0.08]}, "lowest_sites_found": [{"what": "anion vacancy", "bonded_sites": ["Gd", "Ge", "Hf"], "nearest_dopant_A": 2.1, "nearest_vacancy_A": 2.6}, {"what": "anion vacancy", "bonded_sites": ["Gd", "Ge", "Hf"], "nearest_dopant_A": 2.1, "nearest_vacancy_A": 2.6}]}, "antipolar orthorhombic (Pbca)": {"search": "PET-MAD relaxed 235 starts, of which 198 kept this phase, and r²SCAN+rVV10 refined 13.", "r²SCAN+rVV10": {"a_b_c_A": [5.249, 5.052, 5.119], "volume_per_cation_site_A3": 33.94, "by_element": {"Gd": {"coordination": 6.8, "bond_A": 2.311, "bader_charge_e": 2.21}, "Hf": {"coordination": 6.6, "bond_A": 2.128, "bader_charge_e": 2.72}, "Zr": {"coordination": 6.3, "bond_A": 2.133, "bader_charge_e": 2.67}, "Ge": {"coordination": 4.9, "bond_A": 1.859, "bader_charge_e": 2.48}, "O": {"coordination": 3.1, "bond_A": 2.11, "bader_charge_e": -1.35}}}, "r²SCAN": {"a_b_c_A": [5.259, 5.068, 5.136]}, "PBEsol": {"a_b_c_A": [5.241, 5.049, 5.113]}, "LDA": {"a_b_c_A": [5.198, 5.008, 5.068]}, "gap_eV": {"r²SCAN+rVV10": 4.15, "r²SCAN": 4.18, "PBEsol": 3.63, "LDA": 3.62, "HSE06": 5.26}, "last_filled_and_first_empty_levels'_shifts_from_the_polar_phase_eV": {"HSE06": [-0.01, 0.02]}, "lowest_sites_found": [{"what": "anion vacancy", "bonded_sites": ["Ge", "Hf", "Zr", "Zr"], "nearest_dopant_A": 2.2, "nearest_vacancy_A": 3.1}, {"what": "anion vacancy", "bonded_sites": ["Ge", "Ge", "Zr"], "nearest_dopant_A": 2.0, "nearest_vacancy_A": 3.1}]}, "tetragonal (P4₂/nmc)": {"search": "PET-MAD relaxed 171 starts, of which 170 kept this phase, and r²SCAN+rVV10 refined 16.", "r²SCAN+rVV10": {"a_b_c_A": [5.133, 5.155, 5.097], "volume_per_cation_site_A3": 33.72, "by_element": {"Gd": {"coordination": 7.4, "bond_A": 2.339, "bader_charge_e": 2.21}, "Hf": {"coordination": 6.7, "bond_A": 2.14, "bader_charge_e": 2.73}, "Zr": {"coordination": 6.5, "bond_A": 2.145, "bader_charge_e": 2.69}, "Ge": {"coordination": 4.0, "bond_A": 1.788, "bader_charge_e": 2.49}, "O": {"coordination": 3.1, "bond_A": 2.115, "bader_charge_e": -1.36}}, "rms_shift_from_the_pure_phase_A": 0.28, "share_of_Hf_and_Zr_with_eight_bonds_of_those_that_vacancies_allow": 0.77}, "r²SCAN": {"a_b_c_A": [5.137, 5.188, 5.114]}, "PBEsol": {"a_b_c_A": [5.126, 5.14, 5.088]}, "LDA": {"a_b_c_A": [5.082, 5.092, 5.046]}, "gap_eV": {"r²SCAN+rVV10": 4.36, "r²SCAN": 4.38, "PBEsol": 3.87, "LDA": 3.9, "HSE06": 5.52}, "last_filled_and_first_empty_levels'_shifts_from_the_polar_phase_eV": {"HSE06": [0.05, 0.33]}, "lowest_sites_found": [{"what": "anion vacancy", "bonded_sites": ["Gd", "Hf", "Hf", "Hf"], "nearest_dopant_A": 2.1, "nearest_vacancy_A": 5.7}, {"what": "anion vacancy", "bonded_sites": ["Hf", "Zr", "Zr", "Zr"], "nearest_dopant_A": 4.2, "nearest_vacancy_A": 5.7}]}, "non-polar orthorhombic (Pbcn)": {"search": "PET-MAD relaxed 387 starts, of which 0 kept this phase, and r²SCAN+rVV10 refined 2.", "not_found": "In r²SCAN+rVV10 it relaxed to a structure nearer to the polar phase. It ended 0.23 Å rms from the pure polar phase, with 1 atom over 0.7 Å from its sites, and 24% of the way to the tetragonal phase. That end lies at +27.1 meV per formula unit from the polar phase."}}, "r²SCAN+rVV10_structure_of_the_polar_phase": {"cell_A": [[10.489, 0.0, 0.0], [0.0, 10.206, 0.0], [0.0, 0.0, 10.239]], "fractional_positions": {"Gd": "0.0106 0.0049 0.0000; 0.4946 0.4910 0.5045; 0.4913 0.7480 0.7524; 0.7432 0.4888 0.2533", "Hf": "0.0071 0.0050 0.4969; 0.9834 0.2427 0.7422; 0.0117 0.5128 0.5026; 0.9766 0.7434 0.2481; 0.2631 0.2346 0.4960; 0.2629 0.7440 0.5017; 0.4854 0.2386 0.7557; 0.5150 0.5051 0.9951; 0.4856 0.7326 0.2488; 0.7303 0.0118 0.7452; 0.7710 0.2498 0.9941; 0.7628 0.2388 0.4950; 0.7632 0.7315 0.9940", "Zr": "0.0298 0.2806 0.2776; 0.0183 0.5089 0.9875; 0.9781 0.7455 0.7474; 0.2304 0.9982 0.2571; 0.2312 0.0129 0.7464; 0.2605 0.2399 0.9902; 0.2351 0.5121 0.7427; 0.2685 0.7464 0.9939; 0.5320 0.0057 0.0112; 0.5012 0.0031 0.5028; 0.7409 0.9858 0.2714; 0.7355 0.5033 0.7474; 0.7550 0.7344 0.5011", "Ge": "0.2271 0.5584 0.2393; 0.4986 0.2415 0.2585", "O": "0.1475 0.1504 0.1337; 0.1129 0.1334 0.3798; 0.1287 0.1459 0.6217; 0.1200 0.1540 0.8701; 0.1454 0.4171 0.1721; 0.1485 0.3811 0.4219; 0.0689 0.4103 0.6732; 0.1815 0.4053 0.9163; 0.1337 0.6605 0.1244; 0.1120 0.6318 0.3643; 0.1252 0.6477 0.6175; 0.1156 0.6416 0.8695; 0.0606 0.9140 0.1917; 0.1650 0.8968 0.4264; 0.0591 0.9127 0.6738; 0.1808 0.9028 0.9155; 0.4121 0.1459 0.1387; 0.3504 0.0827 0.3913; 0.3793 0.1191 0.6310; 0.3646 0.1023 0.8833; 0.4015 0.3273 0.3706; 0.3288 0.3579 0.6454; 0.4230 0.3428 0.9239; 0.3738 0.5860 0.1299; 0.3439 0.6069 0.3625; 0.3650 0.6166 0.6258; 0.3652 0.6037 0.8813; 0.3161 0.8383 0.1799; 0.4303 0.8298 0.4269; 0.3133 0.8609 0.6597; 0.4331 0.8464 0.9510; 0.7069 0.1008 0.1105; 0.6002 0.1366 0.3551; 0.6308 0.1533 0.6180; 0.6152 0.1460 0.8773; 0.5744 0.3627 0.1612; 0.6619 0.3832 0.4257; 0.5692 0.4038 0.7011; 0.6828 0.4085 0.9346; 0.6219 0.6352 0.1216; 0.6132 0.6462 0.3731; 0.6374 0.6329 0.6244; 0.6233 0.6322 0.8794; 0.5670 0.9041 0.1871; 0.6707 0.9113 0.4426; 0.5628 0.9339 0.6805; 0.6784 0.8987 0.9162; 0.8670 0.1176 0.3629; 0.8798 0.1040 0.6206; 0.8615 0.1168 0.8720; 0.8779 0.3165 0.1515; 0.9092 0.3660 0.4108; 0.8221 0.3411 0.6626; 0.9319 0.3500 0.9069; 0.8941 0.6045 0.1206; 0.8703 0.6196 0.3802; 0.8807 0.6076 0.6253; 0.8674 0.5998 0.8732; 0.8173 0.8384 0.1632; 0.9081 0.8594 0.4079; 0.8108 0.8435 0.6736; 0.9233 0.8292 0.9199"}}, "run_times": ["one phase's search with PET-MAD, and its r²SCAN+rVV10 relaxations in our DFT code, 20 runs (94 atoms): 801 to 8,935 s each on 8 vCPUs (AMD EPYC, Intel Xeon).", "tighter r²SCAN+rVV10 relaxations of the phases in our DFT code, 10 runs (94 atoms): 47 to 246 s each on 8 vCPUs (AMD EPYC, Intel Xeon).", "r²SCAN+rVV10 single points in our DFT code, with a search for lower electronic states and Bader charges (94 atoms): 1,765 s on 8 vCPUs (Intel Xeon).", "the phases, bands and saddle relaxed again in r²SCAN, in our DFT code, with steps from PET-MAD (94 atoms): 584 s on 8 vCPUs (Intel Xeon).", "tighter r²SCAN relaxations of the phases in our DFT code (94 atoms): 286 s on 8 vCPUs (Intel Xeon).", "r²SCAN single points in our DFT code, with a search for lower electronic states (94 atoms): 577 s on 8 vCPUs (Intel Xeon).", "the phases, bands and saddle relaxed again in PBEsol, in our DFT code, with steps from PET-MAD (94 atoms): 340 s on 8 vCPUs (Intel Xeon).", "tighter PBEsol relaxations of the phases in our DFT code (94 atoms): 282 s on 8 vCPUs (Intel Xeon).", "PBEsol single points in our DFT code, with a search for lower electronic states (94 atoms): 408 s on 8 vCPUs (AMD EPYC 9755).", "the phases, bands and saddle relaxed again in LDA, in our DFT code, with steps from PET-MAD (94 atoms): 441 s on 8 vCPUs (Intel Xeon).", "tighter LDA relaxations of the phases in our DFT code (94 atoms): 390 s on 8 vCPUs (Intel Xeon).", "LDA single points in our DFT code, with a search for lower electronic states (94 atoms): 476 s on 8 vCPUs (Intel Xeon).", "HSE06 single points in our DFT code, with a search for lower electronic states (94 atoms): 47 s on one H100.", "r²SCAN+rVV10 single points in our DFT code, with a search for lower electronic states (94 atoms): 469 s on 8 vCPUs (Intel Xeon)."]}